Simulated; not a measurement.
{"material": "amorphous Ti₀.₈B₀.₂O₁.₉ on GaN", "family": "amorphous insulators on GaN and silicon carbide", "design": {"channel": "GaN", "host": "Ti", "guest": "B", "share": 0.2, "nitrogen": 0}, "what": "one cell of amorphous Ti₀.₈B₀.₂O₁.₉", "formula": "Ti32B8O76", "method": "Quenched from the melt with the learned potential PET-MAD, which also gave the vibrations, and relaxed with its cell in r²SCAN (our DFT code). The gap with vibrations is from one snapshot, so its difference from the gap at rest is noisy. A gap is at Γ. It passes over one filled level for every 20 anions, and up to as many empty ones that are spread over fewer than ten atoms. The number of empty levels that are passed over is 2 in r²SCAN, 2 in HSE06, and in dielectric-dependent PBE0 1 at rest and 1 in the snapshot. So those four gaps may not all end on the same level. With 1 empty level passed over in each, and the same filled ones, the gaps would be 3.48, 4.69, 5.57 and 5.42 eV. Our DFT code is version 0.2.0, and VASP is version 6.6.1, in our patched build r10. PET-MAD gives forces in two ways, as the gradient of its energy and by a quicker direct prediction, which needn't agree with it. This cell was quenched with the gradient, and the glasses in the method's own check against measurements with the direct forces. The optical permittivity is from r²SCAN in VASP.", "check_against_measurements": {"summary": "Barriers for holes were compared with 18 photoemission values from three groups, mostly of simple oxides on GaN. A change of insulator within one group's values was 0.63 eV off, against 1.03 eV for predicting no change, but among the metal oxides alone it was hardly better than predicting no change. Barriers for electrons failed the same check (1.6 eV off, no better than no change), and oxynitrides, the interface's own dipole and the other properties are unchecked.", "properties": {"barrier for holes": {"bar": "missed, with an error in a change of 0.63 eV, where 0.5 was allowed and predicting no change gives 1.03", "least_change_taken_as_resolved": "0.65 eV"}}, "failed": {"barrier for electrons": "an error in a change of 1.63 eV, against a bar of 0.50 and 1.60 for predicting no change"}}, "known_limit": "Against 12 measured cases on GaN and SiC, ten of this method's conduction edges were within about 0.8 eV, as often high as low. MgO's was about 3 eV too low, and that of an oxide of Al and Ti 1.5 eV too high. So a change in the barrier for electrons between insulators was no better than predicting none.", "caveats": ["By our own rule, a cell is partly crystallised if its cations' strongest Bragg peak is over half a perfect crystal's. Glassy ones have 0.15 to 0.4 of it, and some lie between.", "The hybrid's gaps of these glasses can miss those of real films by about 2 eV either way. Silica's is 9.9 eV against a measured 8.9 (Afanas'ev and Stesmans, 2000), and MgO's barriers on GaN are 2.3 eV for holes and 0.1 for electrons, against a measured 1.2 and 2.8 (Supardan and colleagues, 2019)."], "quench_ps": 14.7, "partly_crystallised": false, "density_g_cm3": 2.687, "optical_permittivity_zz": 3.83, "gap_ev": {"r2scan": 3.638, "hse06": 4.854, "dielectric_dependent_pbe0": 5.569, "dielectric_dependent_pbe0_with_vibrations": 5.423}, "cations": {"B": {"anions_around": 2.875, "median_bond_angstrom": 1.364}, "Ti": {"anions_around": 4.656, "median_bond_angstrom": 1.839}}, "largest_force_left_ev_angstrom": 0.046, "structure_from_learned_potential": {"lattice_angstrom": [[12.126, 0.0, 0.0], [0.0, 12.126, 0.0], [0.0, 0.0, 12.126]], "sites_fractional": [["O", 0.2671, 0.9526, 0.9917], ["B", 0.1598, 0.9231, 0.0029], ["O", 0.2603, 0.6593, 0.8266], ["O", 0.0299, 0.7185, 0.8402], ["Ti", 0.681, 0.2617, 0.338], ["O", 0.0419, 0.0178, 0.6709], ["Ti", 0.4785, 0.8605, 0.2738], ["O", 0.4742, 0.5445, 0.8785], ["Ti", 0.5359, 0.4222, 0.7698], ["O", 0.8559, 0.9667, 0.8514], ["O", 0.1239, 0.8742, 0.3734], ["Ti", 0.896, 0.7157, 0.1204], ["O", 0.3345, 0.1524, 0.2083], ["Ti", 0.6838, 0.7795, 0.4836], ["O", 0.2049, 0.1341, 0.7174], ["O", 0.3099, 0.5116, 0.3124], ["Ti", 0.3266, 0.1205, 0.6291], ["Ti", 0.4502, 0.2317, 0.155], ["O", 0.8392, 0.3314, 0.0723], ["Ti", 0.7628, 0.4458, 0.1235], ["O", 0.9619, 0.8458, 0.6977], ["O", 0.3917, 0.1721, 0.7993], ["O", 0.6306, 0.4495, 0.0552], ["O", 0.267, 0.975, 0.2647], ["O", 0.9506, 0.1834, 0.1361], ["Ti", 0.9617, 0.8552, 0.3937], ["O", 0.4245, 0.9353, 0.389], ["O", 0.1471, 0.3427, 0.4344], ["Ti", 0.9765, 0.6066, 0.3511], ["O", 0.2592, 0.056, 0.5038], ["O", 0.0013, 0.2187, 0.3836], ["Ti", 0.2116, 0.3625, 0.0755], ["O", 0.215, 0.5107, 0.5998], ["O", 0.4223, 0.003, 0.65], ["O", 0.7911, 0.1699, 0.2873], ["O", 0.2472, 0.2436, 0.9843], ["O", 0.054, 0.5131, 0.2599], ["Ti", 0.1732, 0.4476, 0.3271], ["Ti", 0.4908, 0.4581, 0.0098], ["O", 0.9546, 0.931, 0.5205], ["O", 0.8393, 0.5563, 0.364], ["Ti", 0.9354, 0.1394, 0.276], ["Ti", 0.4268, 0.5845, 0.246], ["O", 0.8044, 0.3649, 0.6239], ["B", 0.1347, 0.5746, 0.5551], ["B", 0.9847, 0.9345, 0.6299], ["Ti", 0.3124, 0.4003, 0.6393], ["O", 0.6478, 0.3932, 0.4524], ["O", 0.5552, 0.2422, 0.2638], ["O", 0.0843, 0.4912, 0.8233], ["O", 0.7985, 0.8432, 0.3747], ["B", 0.8883, 0.2315, 0.0563], ["O", 0.889, 0.1638, 0.7276], ["O", 0.1207, 0.885, 0.1037], ["Ti", 0.1108, 0.9495, 0.2358], ["B", 0.0679, 0.2681, 0.4608], ["O", 0.7826, 0.7752, 0.5945], ["O", 0.9587, 0.7192, 0.4707], ["O", 0.0801, 0.2538, 0.8198], ["O", 0.5792, 0.3023, 0.6818], ["B", 0.2511, 0.0845, 0.2308], ["Ti", 0.9627, 0.8588, 0.8754], ["O", 0.2144, 0.5265, 0.0667], ["Ti", 0.4055, 0.6808, 0.8459], ["Ti", 0.4155, 0.9192, 0.9998], ["O", 0.0458, 0.6478, 0.0708], ["O", 0.446, 0.7609, 0.7278], ["O", 0.0685, 0.373, 0.0229], ["O", 0.8739, 0.4068, 0.8511], ["O", 0.6635, 0.1394, 0.8411], ["O", 0.6664, 0.496, 0.7655], ["O", 0.3466, 0.2631, 0.5828], ["O", 0.0861, 0.9314, 0.9183], ["Ti", 0.2757, 0.9306, 0.4303], ["Ti", 0.0171, 0.3761, 0.8845], ["O", 0.8295, 0.5811, 0.1128], ["O", 0.8777, 0.1807, 0.9575], ["O", 0.6811, 0.1914, 0.4752], ["O", 0.5668, 0.5496, 0.2909], ["O", 0.2751, 0.3668, 0.78], ["Ti", 0.0382, 0.166, 0.6943], ["O", 0.1035, 0.562, 0.448], ["Ti", 0.9167, 0.7166, 0.6193], ["B", 0.7359, 0.8229, 0.2801], ["O", 0.6599, 0.6347, 0.4704], ["Ti", 0.4354, 0.8595, 0.6148], ["O", 0.0526, 0.243, 0.5701], ["Ti", 0.1225, 0.6277, 0.779], ["O", 0.4247, 0.7766, 0.9572], ["O", 0.8774, 0.5904, 0.6842], ["O", 0.5148, 0.1723, 0.0399], ["O", 0.3067, 0.8312, 0.5387], ["Ti", 0.8074, 0.4671, 0.733], ["O", 0.4401, 0.571, 0.1], ["O", 0.3949, 0.3625, 0.0962], ["Ti", 0.5218, 0.1551, 0.8873], ["O", 0.6254, 0.8219, 0.3116], ["O", 0.9007, 0.7987, 0.9975], ["O", 0.5655, 0.8397, 0.5428], ["O", 0.437, 0.4725, 0.6638], ["Ti", 0.6859, 0.52, 0.3768], ["O", 0.4898, 0.0063, 0.9082], ["O", 0.0848, 0.65, 0.6263], ["B", 0.1261, 0.5837, 0.0731], ["O", 0.5117, 0.3381, 0.8946], ["O", 0.406, 0.7313, 0.2725], ["Ti", 0.8129, 0.1089, 0.8433], ["O", 0.7759, 0.796, 0.1819], ["O", 0.7327, 0.3974, 0.2638], ["O", 0.9707, 0.7361, 0.2636], ["Ti", 0.2542, 0.2312, 0.8363], ["O", 0.4718, 0.9254, 0.1403], ["O", 0.1906, 0.341, 0.2157], ["Ti", 0.6781, 0.3026, 0.5732], ["O", 0.9623, 0.9819, 0.2838], ["O", 0.1392, 0.102, 0.2197]]}, "structure_after_r2scan": {"lattice_angstrom": [[11.804, 0.017, 0.093], [0.017, 11.971, 0.059], [0.093, 0.059, 12.395]], "sites_fractional": [["O", 0.2628, 0.9479, 0.0021], ["B", 0.1558, 0.9062, 0.0038], ["O", 0.2366, 0.6724, 0.8404], ["O", 0.9802, 0.6924, 0.8099], ["Ti", 0.6628, 0.2615, 0.3526], ["O", 0.0705, 0.0177, 0.6681], ["Ti", 0.4822, 0.8607, 0.2747], ["O", 0.4572, 0.5508, 0.8789], ["Ti", 0.5243, 0.4305, 0.7765], ["O", 0.8659, 0.9704, 0.8659], ["O", 0.1253, 0.8743, 0.3699], ["Ti", 0.8963, 0.7192, 0.1286], ["O", 0.3373, 0.1392, 0.1765], ["Ti", 0.6853, 0.7758, 0.496], ["O", 0.2272, 0.1665, 0.6868], ["O", 0.312, 0.5078, 0.31], ["Ti", 0.3299, 0.133, 0.582], ["Ti", 0.4522, 0.2374, 0.1577], ["O", 0.8318, 0.3354, 0.0768], ["Ti", 0.7565, 0.4479, 0.1389], ["O", 0.9688, 0.8531, 0.6983], ["O", 0.404, 0.1685, 0.8241], ["O", 0.6255, 0.4572, 0.0678], ["O", 0.2675, 0.9656, 0.2513], ["O", 0.9282, 0.1728, 0.1381], ["Ti", 0.9661, 0.8569, 0.4069], ["O", 0.4287, 0.9476, 0.3813], ["O", 0.146, 0.3302, 0.4254], ["Ti", 0.9791, 0.6076, 0.3591], ["O", 0.2495, 0.0693, 0.4721], ["O", 0.9893, 0.2182, 0.3734], ["Ti", 0.2056, 0.3605, 0.0716], ["O", 0.2315, 0.4966, 0.5829], ["O", 0.419, 0.0199, 0.6327], ["O", 0.768, 0.1598, 0.3006], ["O", 0.25, 0.262, 0.9671], ["O", 0.0508, 0.5111, 0.2643], ["Ti", 0.1726, 0.4391, 0.3226], ["Ti", 0.4854, 0.4672, 0.0142], ["O", 0.9643, 0.9415, 0.5257], ["O", 0.8361, 0.5594, 0.3746], ["Ti", 0.9147, 0.1341, 0.2784], ["Ti", 0.426, 0.5904, 0.2476], ["O", 0.7866, 0.3459, 0.6274], ["B", 0.1434, 0.5618, 0.5525], ["B", 0.9996, 0.9394, 0.6315], ["Ti", 0.347, 0.4044, 0.6193], ["O", 0.6334, 0.394, 0.4602], ["O", 0.5331, 0.2486, 0.2821], ["O", 0.0954, 0.4764, 0.8328], ["O", 0.8007, 0.8385, 0.3864], ["B", 0.8897, 0.2388, 0.0576], ["O", 0.9019, 0.1592, 0.7311], ["O", 0.1027, 0.8788, 0.1014], ["Ti", 0.1033, 0.9452, 0.2307], ["B", 0.0588, 0.2613, 0.4504], ["O", 0.7854, 0.7692, 0.6047], ["O", 0.9681, 0.722, 0.4835], ["O", 0.0931, 0.2497, 0.8105], ["O", 0.5584, 0.2998, 0.6988], ["B", 0.2522, 0.0731, 0.2083], ["Ti", 0.9556, 0.8443, 0.8731], ["O", 0.2149, 0.523, 0.059], ["Ti", 0.3896, 0.6905, 0.8468], ["Ti", 0.4183, 0.9213, 0.0073], ["O", 0.0462, 0.6504, 0.0731], ["O", 0.4251, 0.7726, 0.7282], ["O", 0.0571, 0.3671, 0.0268], ["O", 0.8772, 0.4046, 0.8409], ["O", 0.6807, 0.1501, 0.8535], ["O", 0.6615, 0.4975, 0.7714], ["O", 0.3827, 0.2718, 0.5472], ["O", 0.0946, 0.8908, 0.9121], ["Ti", 0.2763, 0.9337, 0.4171], ["Ti", 0.014, 0.356, 0.8878], ["O", 0.8266, 0.5851, 0.1314], ["O", 0.9073, 0.2065, 0.9517], ["O", 0.6544, 0.1879, 0.4867], ["O", 0.5706, 0.5581, 0.2913], ["O", 0.3257, 0.3723, 0.7635], ["Ti", 0.0518, 0.1673, 0.6842], ["O", 0.1058, 0.5554, 0.4497], ["Ti", 0.9236, 0.7089, 0.6328], ["B", 0.7396, 0.8229, 0.2921], ["O", 0.6499, 0.6327, 0.4818], ["Ti", 0.4273, 0.8693, 0.613], ["O", 0.0378, 0.2362, 0.5569], ["Ti", 0.109, 0.6152, 0.7839], ["O", 0.4268, 0.7804, 0.9536], ["O", 0.8745, 0.5684, 0.6567], ["O", 0.5422, 0.1886, 0.0549], ["O", 0.305, 0.8389, 0.53], ["Ti", 0.8012, 0.4558, 0.7263], ["O", 0.4374, 0.5828, 0.1042], ["O", 0.3931, 0.3674, 0.0973], ["Ti", 0.5356, 0.1689, 0.9052], ["O", 0.6262, 0.8159, 0.3209], ["O", 0.8935, 0.7875, 0.9967], ["O", 0.5636, 0.8456, 0.5484], ["O", 0.462, 0.4922, 0.6448], ["Ti", 0.6813, 0.5214, 0.3854], ["O", 0.5015, 0.0161, 0.9318], ["O", 0.0943, 0.6299, 0.6312], ["B", 0.1273, 0.5843, 0.07], ["O", 0.5164, 0.3467, 0.9061], ["O", 0.397, 0.7368, 0.2808], ["Ti", 0.8312, 0.1166, 0.8521], ["O", 0.7826, 0.8078, 0.1933], ["O", 0.7278, 0.3933, 0.2759], ["O", 0.9752, 0.7354, 0.2723], ["Ti", 0.2735, 0.2415, 0.8227], ["O", 0.4817, 0.919, 0.1411], ["O", 0.1918, 0.336, 0.2118], ["Ti", 0.6504, 0.2998, 0.5818], ["O", 0.9564, 0.9808, 0.2899], ["O", 0.1381, 0.0937, 0.1989]]}, "run_times": ["r²SCAN and HSE06 on the channel's crystal in our DFT code (4 atoms): 11 s on 16 vCPUs (Intel Xeon).", "melt and quench of the insulator on the channel with PET-MAD, 10 runs (293 atoms): 709 to 2,145 s each on 16 vCPUs (AMD EPYC, Intel Xeon).", "r²SCAN relaxation of the stack in our DFT code, 10 runs (383 atoms): 518 to 871 s each on 16 vCPUs (AMD EPYC, Intel Xeon).", "melt, quench and vibrations of the glass with PET-MAD, on its energy's gradient, 6 runs (116 atoms): 3,727 to 3,994 s each on 4 vCPUs (AMD EPYC).", "r²SCAN relaxation of the glass in our DFT code, 6 runs (116 atoms): 263 to 800 s each on 16 vCPUs (AMD EPYC, Intel Xeon).", "levels of the glass in our DFT code, once with HSE06 and twice with dielectric-dependent PBE0, 6 runs (116 atoms): 369 to 1,157 s each on 16 vCPUs (AMD EPYC, Intel Xeon)."]}